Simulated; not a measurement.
{"formula": "SrFe2As2", "space_group": "I4/mmm", "property": "a calculation that gave no result", "of": "the electronic and static permittivities, Born charges and optical vibrations at Γ", "method": {"name": "the dielectric response, starting from the crystal as relaxed in PBE0", "program": "our DFT code", "in_general": "Perturbation theory gives the electronic permittivity and, except in most magnets, the Born charges. Where it can't take the ground state's functional, another stands in. Harmonic vibrations give the ions' part. Against measurements, r²SCAN's electronic permittivity was typically 5% off (HSE06's 2%), at worst 31% high or 66% low, and the top frequency 3%. Across 120 crystals, r²SCAN's static permittivity was typically 4% off below 20, and 21% above. Our DFT code gives the electrons' response and force constants. A repeat uses VASP. Our own scripts take slopes where runs give only forces or Berry phases, impose symmetry and sum rules, find the modes, and apply Gonze and Lee's formulas."}, "notes": ["Its times may leave out other runs that it had begun."], "structure": {"cell": {"a": 3.991, "c": 13.016}, "sites": [["Sr", "2a", 0, 0, 0], ["Fe", "4d", 0, 0.5, 0.25], ["As", "4e", 0, 0, 0.3635]], "relaxed_in": "PBE0", "starting_structure": "a measured one from the Crystallography Open Database"}, "notes_on_the_results": {"notes": ["The electrons, or their response, did not reach self-consistency."]}, "run_times": {"this_calculation": ["Our DFT code, PBE0 DFPT Γ-point phonons with their ground state, stopped by an error, 2 runs (10 atoms, 3×3×3 k-mesh, spin-polarised): 1.8 to 2.4 min each on 32 vCPUs (AMD EPYC)."]}}